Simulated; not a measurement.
{"formula": "Sc2Mo3O12", "space_group": "Pbcn", "property": "point defect", "of": {"defect": "interstitial Mo"}, "method": {"name": "r²SCAN supercell at one k-point, searched from several starting structures in PBEsol, corrected for its size, and set against HSE06's band edges", "program": "VASP 6.6.1, with our DFT code for the band edges and the permittivity, and pydefect 0.10.1 for the correction", "known_error": "This sort of defect wasn't checked systematically, but donors' levels deeper than 0.1 eV were 0.4 eV from measured ones on average, and anion vacancies' 0.6 eV; formation energies were 0.5 eV off for Schottky and Frenkel pairs, nearly all in halides, and a like calculation of neutral oxygen vacancies was 0.8 eV off."}, "notes": ["Charges from +6 to −2 were calculated, in a supercell of 68 atoms whose images lie 9.6 Å apart. There, at one mean-value k-point, away from Γ, VASP relaxed 26 defect structures with PBEsol, and then, with r²SCAN, the best at each charge that the defect held. A relaxation stops, often at its first step in the second functional, once it is predicted to gain under 4 meV more in the first or 8 meV in the second, and that gain is counted. One that runs out of steps may have up to 50 meV left. The size correction (after Kumagai and Oba) uses a static permittivity of 8.4 to 9.1 by axis.", "Each charge's spin was chosen at a k-point that splits degenerate levels, and in PBEsol unless another came close there, so a higher one may be the true one. Only its likeliest places were calculated, so a lower one may have been missed. Only the nearest neighbours are listed, so longer bonds may be left out.", "The remaining notes are on the crystal's structure and ground state.", "In a wide-gap oxide of Ti, V, Nb, Ta, Mo or W, the gap in r²SCAN is typically 0 to 15% below the measured edge of absorption, by our tests."], "caution": "Some of these results are doubtful; see the notes after them.", "structure": {"cell": {"a": 13.296, "b": 9.591, "c": 9.686}, "sites": [["Sc", "8d", 0.119, 0.2492, 0.0349], ["Mo", "4c", 0, 0.9753, 0.25], ["Mo", "8d", 0.1447, 0.3968, 0.3804], ["O", "8d", 0.0275, 0.3231, 0.4225], ["O", "8d", 0.0592, 0.13, 0.8749], ["O", "8d", 0.0909, 0.0824, 0.1706], ["O", "8d", 0.1402, 0.4216, 0.9074], ["O", "8d", 0.1709, 0.3638, 0.2049], ["O", "8d", 0.2386, 0.3226, 0.4859]], "relaxed_in": "r²SCAN", "starting_structure": "a calculated one from the Materials Project"}, "values": {"stable_charges": null, "transition_levels": null, "formation_energy_with_fermi_level_at_valence_band_top_eV": null, "formation_energy_with_fermi_level_in_mid_gap_eV": null}, "ground_state": {"method": "r²SCAN", "program": "our DFT code", "energy_above_hull_meV_per_atom": 0, "magnetic_order": "none"}, "notes_on_the_results": {"notes": ["The band edges are HSE06's, by our DFT code, 5.1 eV apart. Aligned by the mean electrostatic potential, HSE06's valence-band top lies 0.69 eV below r²SCAN's, and its conduction-band bottom 0.40 eV above r²SCAN's, whose gap is 4.06 eV with the supercell's settings. Unless it is said below, a deep level stays put while those edges move, so its depth changes by that edge's shift.", "The defect's levels aren't settled, since at a charge of +6 a run didn't finish or didn't settle.", "The study goes on without counting those runs of the defect, so none of the numbers below is settled. As the Fermi level rises through the gap, the defect's charge goes from +6 to +5, then +3, then +2, then +1, then 0. (+6/+5) lies 0.64 eV above the valence-band top and 4.50 eV below the conduction-band bottom. (+5/+3) lies 2.17 eV above the valence-band top and 2.97 eV below the conduction-band bottom. It takes more than one electron at once (negative U), and there the charge +4 lies 0.52 eV higher. (+3/+2) lies 2.26 eV above the valence-band top and 2.88 eV below the conduction-band bottom. (+2/+1) lies 3.74 eV above the valence-band top and 1.40 eV below the conduction-band bottom. (+1/0) lies 4.58 eV above the valence-band top and 0.56 eV below the conduction-band bottom. But one of the defect's orbitals is on the border between those that move with their band edge and those that don't, which leaves its donor level (between 0.18 and 0.56 eV below the conduction-band bottom) unsettled.", "At a charge of +3, with one unpaired electron and 74% of the atoms' spin on one Mo, it has 5 O at 1.87 to 2.17 Å, and 4 O atoms have moved 0.6 to 0.7 Å off their sites. At a charge of +5, with one unpaired electron and 81% of the atoms' spin on one Mo, it has 5 O at 1.70 to 2.06 Å, and one Mo atom has moved 1.2 Å off its site. At a charge of +2, with two unpaired electrons and 81% of the atoms' spin on one Mo, it has 5 O at 1.97 to 2.20 Å, and one O atom has moved 0.7 Å towards it. At a charge of +6, it has 5 O at 1.70 to 1.99 Å, and one Mo atom has moved 1.2 Å off its site. At a charge of +1, with three unpaired electrons and 83% of the atoms' spin on one Mo, it has 5 O at 2.06 to 2.32 Å, and one O atom has moved 0.7 Å towards it.", "Formation energy, not settled: 1.74 eV with the Fermi level in mid-gap (−10.65 eV at the valence-band top and 4.92 eV at the conduction-band bottom), under the conditions of growth that favour the defect most, with a chemical potential, counted from the element at 0 K, of −1.62 eV for Mo, in equilibrium with solid MoO₂ from the Materials Project and solid Sc₂O₃ from the Materials Project. Under the conditions that favour it least, it costs 3.77 eV more. Where the energy is below zero, the defect would form until it had moved the Fermi level.", "At a charge of +3 the defect can capture an electron from the conduction-band bottom, which frees 2.88 eV. Its luminescence isn't settled, since its levels aren't, so these numbers are only for information. The atoms then move, by 4.8 amu^½ Å in mass-weighted distance, and give 1.13 eV to phonons, so the emission peaks at 1.75 eV. Of that relaxation, 0.30 eV is the correction for the cell's size, mostly for the ions' polarisation beyond it. The motion and its forces are only those within the cell. By the forces that set off that motion, the phonons' mean energy is 59 meV, and so the Huang–Rhys factor is 19. That makes the band 0.61 eV wide at half its height in the cold, and 0.67 eV at 300 K. The two states' parabolas cross 0.67 eV up, which is the classical barrier to capture without light. Any error in HSE06's gap passes into these energies.", "At a charge of +6 at least one starting structure didn't settle, or rearranged the whole cell, and is left out. Where Mo has a partly filled d or f shell, its levels are less sure, since r²SCAN misplaces such a shell. At a charge of +6 the correction for the cell's size is 6.0 eV. It takes the charge as a point, and hasn't been tested here at so high a charge, so what rests on that state is less sure than usual."]}, "run_times": {"this_property": ["Our DFT code, r²SCAN single point (68 atoms, 8 k-points): 30 s on 4 vCPUs (Intel Xeon 6975P-C).", "Our DFT code, HSE06 single point with band energies (68 atoms, 4 k-points, bands at 4 k-points): 8.2 min on 32 vCPUs (AMD EPYC).", "Our DFT code, r²SCAN single point with band energies (68 atoms, 3×3×3 k-mesh, bands at 4 k-points): 43 s on 4 vCPUs (AMD EPYC 9R45).", "Our DFT code, r²SCAN DFPT Γ-point phonons, permittivity and Born charges with their ground state (68 atoms, 8 k-points, further k-points of its own for the field's response): 12 s on one H100 GPU.", "pydefect, finite-size charge corrections, 31 runs: 2 to 3 s each on 4 vCPUs (AMD EPYC), summing to 67 s.", "Its runs, timed or not, include those on the perfect crystal, and any on an element, but not those behind its hull of competing phases."]}}